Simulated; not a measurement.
{"formula": "InSbO4", "space_group": "P2_1/c", "property": "point defect", "of": {"defect": "interstitial H"}, "method": {"name": "DD-RSH-CAM supercell at one k-point, with the atoms held where r²SCAN left them after a search in PBEsol, and corrected for its size", "program": "VASP 6.6.1, with our DFT code for the band gap and the permittivities, and pydefect 0.10.1 for the correction", "known_error": "Hydrogen's levels were 0.13 eV from measured ones on average in eight semiconductors."}, "notes": ["Charges from +1 to −1 were calculated, in a supercell of 72 atoms whose images lie 9.6 Å apart. There, at one mean-value k-point, away from Γ, VASP relaxed eleven defect structures with PBEsol, and then, with r²SCAN, the best at each charge that the defect held. A relaxation stops, often at its first step in the second functional, once it is predicted to gain under 4 meV more in the first or 8 meV in the second, and that gain is counted. One that runs out of steps may have up to 50 meV left. The size correction (after Kumagai and Oba) uses a static permittivity of 9.8 to 13.0 by axis.", "Only its likeliest places were calculated, so a lower one may have been missed. Only the nearest neighbours are listed, so longer bonds may be left out.", "The remaining notes are on the crystal's structure and ground state.", "The gap of an oxide of Zn, Cd, In or tetravalent Sn in r²SCAN is often half the real one."], "caution": "Some of these results are doubtful; see the notes after them.", "structure": {"cell": {"a": 5.754, "b": 4.802, "c": 5.691, "beta": 111.22}, "sites": [["In", "2a", 0, 0, 0], ["Sb", "2d", 0.5, 0, 0.5], ["O", "4e", 0.1712, 0.1714, 0.3686], ["O", "4e", 0.3631, 0.7141, 0.6737]], "relaxed_in": "r²SCAN", "starting_structure": "a calculated one from the Alexandria database"}, "values": {"host_band_gap_eV": 4.02, "stable_charges": [1, 0], "transition_levels": [{"charges": "+1/0", "above_valence_band_eV": 4.0, "below_conduction_band_eV": 0.02, "kind": "shallow donor"}]}, "ground_state": {"method": "r²SCAN", "program": "our DFT code", "energy_above_hull_meV_per_atom": 0, "magnetic_order": "none"}, "notes_on_the_results": {"notes": ["VASP then ran DD-RSH-CAM on two of the defect's structures and on the perfect cell, with the atoms held. Those are the states that were stable in r²SCAN or might become so, and the hybrid hasn't tested any other charge. The valence-band top is the perfect cell's highest level, moved by r²SCAN's step from its k-point to the true top, and the gap of 4.0 eV is DD-RSH-CAM's by our DFT code. These values leave out spin–orbit coupling, which hardly changes the ground state's gap. DD-RSH-CAM's share of exact exchange falls from 100% at short range to 24% at long range, which is the inverse of the crystal's electronic permittivity, and is half way between at 0.3 Å.", "As the Fermi level rises through the gap, the defect's charge goes from +1 to 0. (+1/0) is shallow: no deeper state of its electron was found, and a hydrogen-like model with a calculated band mass of 0.24 free-electron masses binds it by roughly 0.024 eV. No negative state was found to be stable in the gap.", "Counting from the valence-band top, the study from r²SCAN's energies, in HSE06's gap of 2.7 eV, has (+1/0) shallow, about 0.024 eV from the conduction-band bottom by a hydrogen-like model.", "At a charge of +1, it has 1 O at 0.99 Å.", "In DD-RSH-CAM some of the charge is in a band at a charge of 0, so that state is left out.", "These further numbers aren't settled. A state at a charge of 0 isn't counted, since some of the charge is in a band. If it is counted, then by DD-RSH-CAM's own states, at +1 and 0, (+1/0) lies 0.53 eV inside the conduction band. The energy of so spread an electron depends on the cell. At its one k-point, the perfect crystal's lowest empty level lies 1.00 eV above the conduction-band bottom, and the electron gains up to 0.45 eV by exchange with itself.", "A shallow level's depth isn't the hybrid's own, since the model takes its mass and permittivity from the study in r²SCAN. In our tests on nine oxides of Zn, Cd or main-group metals, DD-RSH-CAM's gap was always wider than the measured one, by 0.7 eV on average. So this gap may be too wide, and levels may lie nearer one edge or both than is given."]}, "run_times": {"this_property": ["Our DFT code, r²SCAN DFPT permittivity and Born charges with their ground state (12 atoms, 96 k-points, further k-points of its own for the field's response): 72 s on 16 vCPUs (AMD EPYC).", "Our DFT code, RPA@r²SCAN dielectric matrix at one q-point with its ground state (12 atoms, 6 k-points, 1,316 empty bands, 150 eV screening cutoff): 32 s on 16 vCPUs (Intel Xeon).", "Our DFT code, DD-RSH-CAM single point (12 atoms, 64 k-points): 35 s on 16 vCPUs (Intel Xeon).", "Our DFT code, r²SCAN single point (12 atoms, 64 k-points): 11 s on 4 vCPUs (AMD EPYC).", "Our DFT code, HSE06 single point (12 atoms, 64 k-points): 28 s on 16 vCPUs (AMD EPYC).", "Our DFT code, r²SCAN single point with band energies (12 atoms, 126 k-points, bands at 4 k-points): 13 s on 4 vCPUs (AMD EPYC).", "Our DFT code, r²SCAN DFPT Γ-point phonons, permittivity and Born charges with their ground state (12 atoms, 96 k-points, further k-points of its own for the field's response): 83 s on 16 vCPUs (AMD EPYC).", "pydefect, finite-size charge corrections, 12 runs: 1 to 6 s each on 4 vCPUs, summing to 36 s.", "Its runs, timed or not, include those on the perfect crystal, and the semilocal search for the defect's structures."]}}